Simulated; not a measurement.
{"formula": "Sr2Ru2BP2", "space_group": "C2/m", "property": "plasma frequency and Fermi velocity", "method": {"name": "r²SCAN", "program": "The DFT code and BoltzTraP2 26.3.1", "known_error": "In our tests on 28 metals, its plasma frequencies missed the measured ones by 13% in the median and were mostly too high, most of all in the magnets Fe and FeSn, at 1.7 and 2.6 times the measured."}, "notes": ["BoltzTraP2 interpolated the bands from 418 irreducible k-points. The sums over the Fermi surface are at 300 K, without spin–orbit coupling. The plasma frequency is Drude's, unscreened. All electrons are taken to have one mean free path λ, which isn't calculated. Correlations that make electrons heavier are left out."], "structure": {"cell": {"a": 11.311, "b": 4.073, "c": 7.237, "beta": 124.82}, "sites": [["Sr", "4i", 0.437, 0, 0.6771], ["Ru", "4i", 0.1949, 0, 0.0756], ["B", "2a", 0, 0, 0], ["P", "4i", 0.1967, 0, 0.7542]], "relaxed_in": "r²SCAN", "starting_structure": "a calculated one from the Alexandria database"}, "values": {"plasma_frequency_eV": 3.42, "rms_fermi_velocity_1e5_m_per_s": 5.15, "resistivity_times_mean_free_path_1e-16_ohm_m2": 23.1, "lowest_plasma_frequency_eV": 1.47, "highest_plasma_frequency_eV": 5.15, "resistivity_times_mean_free_path_along_best_axis_1e-16_ohm_m2": 10.3, "resistivity_times_mean_free_path_along_worst_axis_1e-16_ohm_m2": 121}, "ground_state": {"method": "r²SCAN", "program": "dft", "energy_above_hull_meV_per_atom": 52, "magnetic_order": "none"}, "notes_on_the_results": {"notes": ["The plasma frequency is 5.15 eV along b, 2.52 at 15° from a and 1.47 at 15° from the normal to the ab plane, with a root mean square of 3.42. On their own k-mesh, these sums have 0.33 states per eV and atom at the Fermi level.", "The resistivity times λ is 10.3 × 10⁻¹⁶ Ω m² along b, 41.7 at 15° from a and 121 at 15° from the normal to the ab plane, with a harmonic mean of 23.1."]}, "run_times": {"this_property": ["r²SCAN single point with band energies, 3 runs (7 atoms, 360 k-points): from 9 s (bands at 148 k-points) to 12 s (bands at 320 k-points) on 16 vCPUs (AMD EPYC), summing to 32 s.", "BoltzTraP2, band interpolation and Boltzmann transport, 2 runs (7 atoms, 4 bands): 4 s (148 irreducible k-points) and 4 s (418 irreducible k-points) on 4 vCPUs (AMD EPYC).", "Together these used 9.1 vCPU-minutes."]}}